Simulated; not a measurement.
{"formula": "YbCO3", "space_group": "Pmmn", "property": "refractive index and optical absorption", "method": {"name": "r²SCAN with spin–orbit coupling, by independent particles, with the shift that would give HSE06's gap without the coupling, and without excitons, local fields or phonons", "program": "dft", "known_error": "We have no test on compounds of ytterbium, and in our tests on 54 other crystals with direct gaps over 1.2 eV, it missed the refractive index measured below the gap by 3% on average."}, "notes": ["Each transition is smeared by 0.1 eV, which limits how well an onset is placed.", "HSE06 puts ytterbium's filled 4f levels too high, so a gap that starts from them is too narrow, and far too narrow with the coupling.", "The remaining notes are on the crystal's structure and ground state.", "r²SCAN binds trivalent Yb too weakly, by about 0.6 eV for each Yb atom beyond its usual error, and divalent YbCl₂ by 0.4, in our tests against measurement.", "r²SCAN puts ytterbium's filled 4f states too high, so the real gap may be much wider than r²SCAN's.", "With spin–orbit coupling a gap in r²SCAN is usually too narrow, so it needn't be nearer the real one than the gap without."], "caution": "Some of these results are doubtful; see the notes after them.", "values": {"refractive_index_at_long_wavelengths": 2.04, "electronic_permittivity": 4.18, "refractive_index_at_589_nm": 2.2, "refractive_index_at_589_nm_by_polarisation": {"along a": 2.11, "along b": 2.24, "along c": 2.24}, "birefringence_at_long_wavelengths": 0.132, "birefringence_at_589_nm": 0.127, "abbe_number": 6.0, "onset_of_direct_absorption_at_1_per_μm_eV": 2.92, "onset_above_band_gap_eV": 0.03, "onset_of_direct_absorption_at_10_per_μm_eV": 3.02, "direct_absorption_at_589_nm_per_μm": 0, "efficiency_of_an_ideal_solar_cell_0.5_μm_thick_by_direct_absorption_percent": 5.5}, "structure": {"origin_choice": 2, "cell": {"a": 4.848, "b": 5.014, "c": 4.32}, "sites": [["Yb", "2a", 0.25, 0.25, 0.1077], ["C", "2b", 0.25, 0.75, 0.4968], ["O", "2b", 0.25, 0.75, 0.1966], ["O", "4e", 0.25, 0.5263, 0.6408]], "relaxed_in": "r²SCAN", "starting_structure": "a calculated one from the Alexandria database"}, "ground_state": {"method": "r²SCAN", "program": "dft", "energy_above_hull_meV_per_atom": 211, "magnetic_order": "none"}, "notes_on_the_results": {"notes": ["The shift to HSE06's gap, of 2.33 eV, is probably set by d or f levels. It would then be false for the other transitions, and this spectrum far from the real one.", "Every transition is moved up by 2.33 eV, which without the coupling would make the least direct gap 3.33 eV, as in HSE06. The coupling narrows r²SCAN's least direct gap by 0.42 eV, to 0.58 eV, which the shift makes 2.92 eV. It narrows r²SCAN's band gap by 0.40 eV, and the same change turns the 3.29 eV in HSE06 into 2.89 eV.", "Up to 10 eV, the mean ε₂, smoothed by 0.1 eV, has 5 peaks, of which the lowest in energy and the most prominent are 7.2 at 3.3 eV, 1.5 at 4.6 eV, 1.1 at 7.0 eV and 4.0 at 9.6 eV.", "Sunlight (AM1.5G) offers 2.5 mA/cm² above the band gap of 2.89 eV, of which a film 500 nm thick on a mirror, with no reflection at its front, absorbs 2.3. With only the radiative loss of a perfect absorber with that gap, a film's efficiency would be 5.5%. That is as uncertain as the absorption near the edge.", "Without the coupling, by the same functional and shift, absorption would reach 1 per μm at 3.33 eV, which is 0.04 eV above its band gap of 3.29 eV; the index at 589 nm would be 2.05; the Abbe number would be 12.0; a film's efficiency would be 2.0%.", "Local fields, which are strong in a molecule or a molecular ion, would lower the index most along its bonds, and can halve the birefringence, though they hardly changed a carbonate's. The shift exceeds the unshifted direct gap with the coupling, so the strength of the absorption near the edge is uncertain. r²SCAN misplaces the f levels of Yb, so the transitions from or to them are unreliable.", "HSE06's own gap with the coupling is 2.68 eV, where this spectrum takes 2.89.", "The remaining notes are on the crystal's structure and ground state.", "Another structure of this formula, one built by analogy in space group C2, lies 121 meV per atom below the crystal."]}, "run_times": {"this_property": ["r²SCAN single point (10 atoms, 96 k-points): 15 s on 4 vCPUs (Intel Xeon).", "HSE06 single point with band energies (10 atoms, 192 k-points, bands at 2 k-points): 55 s on 16 vCPUs (Intel Xeon).", "r²SCAN+SOC single point with band energies (10 atoms, 150 k-points, with a search for the band edges over many further k-points): 10 s on 16 vCPUs (Intel Xeon).", "r²SCAN+SOC single point with independent-particle optics (10 atoms, 432 k-points, 11,664-point k-mesh for the optics, 72 empty bands): 29 min on 32 vCPUs (Intel Xeon).", "r²SCAN single point with independent-particle optics (10 atoms, 432 k-points, 11,664-point k-mesh for the optics, 82 bands): 1.8 min on 16 vCPUs (Intel Xeon).", "r²SCAN single point with independent-particle optics (10 atoms, 300 k-points, 150-point k-mesh for the optics, 82 bands, k·p interpolation between the k-points): 45 s on 4 vCPUs (Intel Xeon).", "Together these used 16 vCPU-hours."]}}